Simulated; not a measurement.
{"formula": "Sr3Mg2Zn", "space_group": "P4/mmm", "property": "plasma frequency and Fermi velocity", "method": {"name": "r²SCAN", "program": "The DFT code and BoltzTraP2 26.3.1", "known_error": "In our tests on 28 metals, its plasma frequencies missed the measured ones by 13% in the median and were mostly too high, most of all in the magnets Fe and FeSn, at 1.7 and 2.6 times the measured."}, "notes": ["BoltzTraP2 interpolated the bands from 243 irreducible k-points. The sums over the Fermi surface are at 300 K, without spin–orbit coupling. The plasma frequency is Drude's, unscreened. All electrons are taken to have one mean free path λ, which isn't calculated. Correlations that make electrons heavier are left out."], "values": {"plasma_frequency_eV": 4.23, "rms_fermi_velocity_1e5_m_per_s": 5.5, "resistivity_times_mean_free_path_1e-16_ohm_m2": 16.8, "lowest_plasma_frequency_eV": 4.21, "highest_plasma_frequency_eV": 4.24, "resistivity_times_mean_free_path_along_best_axis_1e-16_ohm_m2": 16.7, "resistivity_times_mean_free_path_along_worst_axis_1e-16_ohm_m2": 17.1}, "structure": {"cell": {"a": 4.002, "c": 12.805}, "sites": [["Sr", "1a", 0, 0, 0], ["Sr", "2g", 0, 0, 0.3531], ["Mg", "2h", 0.5, 0.5, 0.1741], ["Zn", "1d", 0.5, 0.5, 0.5]], "relaxed_in": "r²SCAN", "starting_structure": "a calculated one from the Alexandria database"}, "ground_state": {"method": "r²SCAN", "program": "dft", "energy_above_hull_meV_per_atom": 42, "magnetic_order": "none"}, "notes_on_the_results": {"notes": ["The plasma frequency is 4.24 eV in the ab plane and 4.21 along c, with a root mean square of 4.23. On their own k-mesh, these sums have 0.77 states per eV and atom at the Fermi level.", "The resistivity times λ is 16.7 × 10⁻¹⁶ Ω m² in the ab plane and 17.1 along c, with a harmonic mean of 16.8."]}, "run_times": {"this_property": ["r²SCAN single point with band energies, 2 runs (6 atoms, 200 k-points): 12 s (bands at 50 k-points) and 14 s (bands at 112 k-points) on 4 vCPUs (AMD EPYC).", "r²SCAN single point with band energies, 3 runs (6 atoms, 200 k-points): from 7 s (bands at 243 k-points) to 17 s (bands at 320 k-points) on 16 vCPUs (AMD EPYC), summing to 40 s.", "BoltzTraP2, band interpolation and Boltzmann transport, 3 runs (6 atoms): from 9 s (6 bands, 50 irreducible k-points) to 13 s (6 bands, 243 irreducible k-points) on 4 vCPUs, summing to 31 s.", "Together these used 14 vCPU-minutes."]}}